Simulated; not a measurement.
{"formula": "LiMgMoCl6", "space_group": "P-31c", "property": "magnetic ground state among collinear orders", "method": {"name": "r²SCAN+U (U = 2.7 eV on Mo)", "program": "dft", "known_error": "On oxides and halides with a U in our tests, it told rightly whether a magnet has a net moment or is an antiferromagnet in 158 of 184, missed measured ordered moments by 0.3 μB on average, and gave an order to 10 of 11 that really have none. Its competing phases and elements may have used any of our builds. Put on one zero, their energies agreed within 0.13 meV per atom in nine of ten, but about one magnetic run in fifty ended in another state."}, "notes": ["The moments are spins alone, and a site's is that within a sphere whose radius is about 0.4 of its atom's shortest bond. That holds only a third to three quarters of a 4d or 5d ion's spin.", "The gap in r²SCAN+U may be too narrow, but a U on Mo or W can also open a gap in a crystal that is really a metal."], "caution": "Some of these results are doubtful; see the notes after them.", "values": {"magnetic_order": "antiferromagnetic", "kind_of_order_is_decided_in_this_method": true, "net_moment_μB_per_formula_unit": 0.0, "site_moments_μB": {"Mo": [2.16, -2.16]}, "list_of_orders": [{"order": "the ground state's order (spins opposed in 2/3 of the Mo–Mo pairs at 6.30 Å and 1/3 at 6.85 Å)", "energy_meV_per_magnetic_atom": -0.6}, {"order": "spins opposed in 2/3 of the Mo–Mo pairs at 6.30 Å and half at 6.85 Å", "energy_meV_per_magnetic_atom": -0.6}, {"order": "spins opposed in 2/3 of the Mo–Mo pairs at 6.30 Å and 2/3 at 6.85 Å", "energy_meV_per_magnetic_atom": -0.5}, {"order": "parallel spins", "energy_meV_per_magnetic_atom": 0}]}, "structure": {"cell": {"a": 6.296, "c": 11.623}, "sites": [["Li", "2b", 0, 0, 0], ["Mg", "2c", "1/3", "2/3", 0.25], ["Mo", "2d", "2/3", "1/3", 0.25], ["Cl", "12i", 0.0025, 0.3479, 0.6298]], "relaxed_in": "r²SCAN+U (U = 2.7 eV on Mo)", "starting_structure": "a calculated one from the Alexandria database"}, "ground_state": {"method": "r²SCAN+U", "program": "dft", "energy_above_hull_meV_per_atom": 12}, "notes_on_the_results": {"notes": ["By their coarse meshes of k-points, the list's energies can be several meV off.", "The lowest orders that were compared lie within 1 meV per magnetic atom of each other, so in this method the crystal would order only below about 10 K, if at all, unless other pairs of spins couple more strongly.", "Spins are opposed in 2/3 of the Mo–Mo pairs at 6.30 Å and in 1/3 at 6.85 Å. The spins form (100) layers 1.8 to 3.6 Å apart, two up and two down. With its spins parallel, the net moment is 3.00 μB per formula unit, which counts the spin outside the spheres too.", "This is the lowest state found from seven collinear starts. The list's distances and energies, per Mo, are from rougher runs with fewer k-points, on the structure relaxed from parallel spins. With the full k-points, and relaxed only where that promised a gain, this state lies 0.6 meV per Mo below parallel spins. Relaxing this order promised next to no gain, so its structure is the one to which the parallel start relaxed. The list leaves out further states, from +0.1 up."]}}